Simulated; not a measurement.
{"formula": "InZr4Te8", "space_group": "R-3m", "property": "orbital make-up of the electronic states", "method": {"name": "r²SCAN+rVV10, with Löwdin's projections of the states", "program": "our DFT code", "known_error": "In our tests on 61 crystals, our DFT code and VASP agreed within 0.05 eV on a centre and 1 point on a share nine times in ten, but another choice of orbitals often changes a share by 10 to 60% of itself, and typically moves a centre by 0.1 eV, or by 0.3 for an early metal's d and 0.7 for a metal's p."}, "notes": ["Our DFT code projects the states on free atoms' orbitals, made orthogonal by Löwdin's method, and our own script averages over energy, so counts and shares are approximate.", "A shell's centre is the mean energy of the middle 80% of its filled states, over all its element's atoms, and its marks are the means around their 10% and 90% points. Its count includes its share of the bonds, so a formally empty shell has one too.", "Energies are from the Fermi level, and states are counted down to −17 eV. A shell may have gaps between its marks, so its centre is a mean and needn't be a level. Weight in a distant band can pull a mark far out, and the centre too.", "Densities of states are of both spins, and are converged to about 5%, except beside narrow peaks and in dips. Those at the Fermi level are averaged over about 0.1 eV, so beside a steep edge they take in its tail.", "The rest of the states lies in shells that aren't named, such as most elements' outer s, or in no orbital, as between the atoms. Most metals' empty p shells aren't projected on, so their neighbours' counts and shares take in part of that weight.", "These states are calculated without spin–orbit coupling, which would split In 5p and Te 5p."], "structure": {"cell": {"a": 7.993, "c": 23.011}, "sites": [["In", "3a", 0, 0, 0], ["Zr", "3b", 0, 0, 0.5], ["Zr", "9d", 0.5, 0, 0.5], ["Te", "6c", 0, 0, 0.2439], ["Te", "18h", 0.1651, 0.8349, 0.5775]], "relaxed_in": "r²SCAN+rVV10", "starting_structure": "a calculated one from the Alexandria database"}, "values": {"filled_shells": {"In 5s": {"electrons_per_atom": 1.6, "centre_eV": -4.27, "lower_mark_eV": -8.3, "upper_mark_eV": -0.9}, "In 5p": {"electrons_per_atom": 1.4, "centre_eV": null, "lower_mark_eV": null, "upper_mark_eV": -2.9}, "Zr 4d": {"electrons_per_atom": 2.9, "centre_eV": -2.96, "lower_mark_eV": null, "upper_mark_eV": -0.8}, "Te 5s": {"electrons_per_atom": 1.8, "centre_eV": -11.49, "lower_mark_eV": -12.1, "upper_mark_eV": -9.2}, "Te 5p": {"electrons_per_atom": 4.4, "centre_eV": -3.06, "lower_mark_eV": -4.7, "upper_mark_eV": -1.5}}, "states_at_the_fermi_level_per_eV_per_atom": 0.35, "mean_states_per_eV_per_atom_in_ranges_from_the_fermi_level": {"−1.5 to 0 eV": 0.29, "−0.3 to 0 eV": 0.24, "0 to 0.3 eV": 0.46, "0 to 1.5 eV": 0.65}, "shares_at_the_fermi_level_percent": {"Zr 4d": 75, "Te 5p": 16, "In 5s": 2, "Te 5s": 1, "In 5p": 1, "the rest": 5}, "states_at_the_fermi_level_per_eV_per_atom_of_its_element": {"In 5s": 0.092, "In 5p": 0.033, "Zr 4d": 0.84, "Te 5s": 0.008, "Te 5p": 0.093}}, "ground_state": {"method": "r²SCAN+rVV10", "program": "our DFT code", "energy_above_hull_meV_per_atom": 25, "magnetic_order": "none"}, "notes_on_the_results": {"notes": ["Part of In 5p lies far down, among the s bands, which pull its lower mark down to −11.8 eV, and can pull its centre too, which comes out at −6.04 eV, so neither is given as a value.", "Part of Zr 4d lies far down, among the s bands, which pull its lower mark down to −7.5 eV, so that isn't given as a value.", "Within 1.5 eV of the Fermi level the density of states, per eV and atom and averaged over about 0.1 eV, is highest (0.90) at the upper end of that range. Within 1.5 eV of the Fermi level it is lowest (0.13) at −0.40 eV."]}, "run_times": {"this_property": ["Our DFT code, r²SCAN+rVV10 single point with density of states (13 atoms, 6×6×6 k-mesh, 10×10×10 k-mesh for the density of states): 49 s on 16 vCPUs (AMD EPYC)."]}}